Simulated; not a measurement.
{"formula": "Sr3CoO5", "space_group": "I4/mcm", "property": "phonon spectrum", "method": {"name": "harmonic phonons by finite displacements in r²SCAN+U", "program": "Our DFT code for the forces and phonopy 4.13 for the interpolation, with our own scripts for the force constants and sums", "known_error": "In our tests of r²SCAN, 11 of 136 crystals with a measured structure had an imaginary mode, and in 7 crystals whose lowest mode was at 20i to 73i cm⁻¹, VASP's lay within 9 cm⁻¹ of it."}, "notes": ["The force constants are from frozen waves at 4 distinct wavevectors, on a superlattice that is at least 13 Å across.", "The LO–TO splitting is from Born charges and ε∞ found by perturbation theory in our DFT code with PBEsol+U, on the crystal as relaxed in PBEsol+U, with a U of 3.32 eV on Co, so the longitudinal modes and the highest frequency are less sure than the rest.", "The optical frequencies at Γ are without the shift of the longitudinal modes.", "The zone's boundary is listed only where a wave doubles the cell.", "The dispersion's lines are in the reciprocal axes of the conventional cell, and run from Γ up to the wave that doubles the primitive cell. A point with * is interpolated, which is least sure for the lowest branches, and can make a real mode imaginary. At ζ = 0 the longitudinal modes have their shift for that direction.", "A negative frequency is an imaginary one.", "Wavevectors q are in the reciprocal axes of the conventional cell.", "The remaining notes are on the crystal's structure and ground state.", "In our tests on oxides, the gap in r²SCAN with a U missed measured ones by 0.5 eV on average, and was about as often too wide as too narrow.", "r²SCAN+U can choose the wrong magnetic order, or give one to a crystal that really has none."], "caution": "Some of these results are doubtful; see the notes after them.", "structure": {"cell": {"a": 6.858, "c": 11.219}, "sites": [["Sr", "4a", 0, 0, 0.25], ["Sr", "8h", 0.1745, 0.6745, 0], ["Co", "4b", 0, 0.5, 0.25], ["O", "4c", 0, 0, 0], ["O", "16l", 0.1441, 0.6441, 0.3486]], "relaxed_in": "r²SCAN+U (U = 2.3 eV on Co)", "starting_structure": "a guess, made by putting other elements into a known structure and scaling its cell"}, "values": {"has_imaginary_modes": true, "most_imaginary_frequency_cm-1": -108, "most_imaginary_at": "q = (0, 0, 1)", "highest_frequency_cm-1": 756, "optical_frequencies_at_gamma_cm-1": [-26, 36, 79, 79, 91, 91, 99, 111, 111, 118, 118, 123, 124, 137, 142, 151, 151, 157, 163, 163, 163, 177, 177, 184, 184, 188, 203, 215, 236, 237, 264, 277, 277, 308, 308, 314, 314, 317, 342, 355, 372, 386, 386, 675, 675, 688, 688, 699, 706, 730, 730], "highest_longitudinal_frequency_at_gamma_cm-1": 734, "frequencies_at_zone_boundary_cm-1": {"q = (0, 0, 1)": [-108, 57, 62, 62, 84, 84, 88, 96, 96, 98, 105, 105, 129, 129, 130, 130, 135, 139, 140, 157, 165, 165, 167, 167, 174, 194, 194, 201, 210, 212, 231, 261, 270, 286, 286, 292, 292, 296, 297, 320, 326, 326, 344, 366, 377, 377, 665, 665, 699, 702, 702, 726, 739, 756], "q = (1/2, 1/2, 0)": [-37, 32, 64, 64, 73, 82, 86, 88, 92, 107, 111, 114, 114, 124, 129, 136, 140, 142, 144, 147, 152, 165, 174, 182, 187, 187, 197, 205, 208, 209, 210, 219, 248, 250, 282, 296, 299, 306, 320, 328, 329, 330, 338, 342, 380, 420, 665, 679, 689, 700, 707, 720, 729, 743], "q = (1/2, 0, 1/2)": [48, 48, 60, 60, 79, 79, 84, 84, 100, 100, 107, 107, 126, 126, 133, 133, 141, 141, 152, 152, 154, 154, 163, 163, 178, 178, 193, 193, 211, 211, 220, 220, 264, 264, 294, 294, 297, 297, 322, 322, 337, 337, 366, 366, 370, 370, 671, 671, 696, 696, 721, 721, 732, 732]}, "dispersion_cm-1": {"(ζ, 0, 0)": {"ζ = 0": [-26, 0, 0, 0, 36, 79, 79, 91, 97, 99, 111, 111, 118, 123, 124, 126, 137, 143, 151, 157, 158, 163, 163, 163, 177, 184, 184, 188, 203, 208, 215, 236, 237, 264, 277, 281, 308, 314, 314, 317, 342, 355, 364, 372, 386, 386, 675, 675, 688, 699, 706, 711, 730, 730], "ζ = 1/2*": [-56, 56, 64, 68, 75, 87, 91, 91, 98, 102, 104, 107, 117, 127, 131, 137, 140, 142, 145, 146, 153, 157, 161, 167, 174, 177, 199, 208, 208, 210, 220, 223, 251, 272, 287, 292, 300, 301, 314, 327, 337, 346, 353, 366, 371, 380, 668, 676, 695, 700, 709, 729, 729, 735], "ζ = 1": [-108, 57, 62, 62, 84, 84, 88, 96, 96, 98, 105, 105, 129, 129, 130, 130, 135, 139, 140, 157, 165, 165, 167, 167, 174, 194, 194, 201, 210, 212, 231, 261, 270, 286, 286, 292, 292, 296, 297, 320, 326, 326, 344, 366, 377, 377, 665, 665, 699, 702, 702, 726, 739, 756]}, "(ζ, ζ, 0)": {"ζ = 0": [-26, 0, 0, 0, 36, 79, 79, 91, 97, 99, 111, 111, 118, 123, 124, 126, 137, 143, 151, 157, 158, 163, 163, 163, 177, 184, 184, 188, 203, 208, 215, 236, 237, 264, 277, 281, 308, 314, 314, 317, 342, 355, 364, 372, 386, 386, 675, 675, 688, 699, 706, 711, 730, 730], "ζ = 1/4*": [-28, 48, 52, 56, 70, 81, 83, 87, 92, 101, 113, 115, 117, 120, 133, 133, 140, 143, 147, 147, 147, 161, 162, 168, 181, 183, 195, 203, 207, 208, 211, 225, 226, 275, 284, 293, 295, 302, 320, 333, 333, 341, 349, 362, 387, 399, 670, 677, 689, 700, 704, 720, 730, 735], "ζ = 1/2": [-37, 32, 64, 64, 73, 82, 86, 88, 92, 107, 111, 114, 114, 124, 129, 136, 140, 142, 144, 147, 152, 165, 174, 182, 187, 187, 197, 205, 208, 209, 210, 219, 248, 250, 282, 296, 299, 306, 320, 328, 329, 330, 338, 342, 380, 420, 665, 679, 689, 700, 707, 720, 729, 743]}, "(0, 0, ζ)": {"ζ = 0": [0, 0, 0, 36, 79, 79, 88, 91, 91, 99, 111, 111, 118, 118, 123, 124, 137, 143, 151, 151, 157, 163, 163, 163, 177, 177, 184, 184, 189, 215, 236, 237, 264, 277, 277, 292, 308, 308, 314, 314, 319, 342, 355, 372, 386, 386, 675, 675, 688, 688, 706, 730, 730, 734], "ζ = 1/2*": [-36, 46, 46, 48, 72, 84, 84, 89, 89, 99, 106, 106, 106, 119, 119, 130, 142, 148, 148, 158, 159, 159, 169, 175, 175, 179, 191, 191, 200, 229, 229, 234, 277, 279, 279, 283, 296, 296, 320, 324, 324, 326, 360, 361, 381, 381, 668, 668, 697, 697, 702, 725, 735, 748], "ζ = 1": [-108, 57, 62, 62, 84, 84, 88, 96, 96, 98, 105, 105, 129, 129, 130, 130, 135, 139, 140, 157, 165, 165, 167, 167, 174, 194, 194, 201, 210, 212, 231, 261, 270, 286, 286, 292, 292, 296, 297, 320, 326, 326, 344, 366, 377, 377, 665, 665, 699, 702, 702, 726, 739, 756]}}, "density_of_states": {"bin_width_cm-1": 40, "percent_of_modes": [1, 8, 14, 16, 12, 8, 4, 9, 9, 4, 0, 0, 0, 0, 0, 0, 4, 6, 5], "percent_imaginary": 1.2}, "mean_frequency_cm-1": null, "zero_point_energy_meV_per_atom": null, "vibrational_entropy_J_per_K_mol_atoms": null, "isochoric_heat_capacity_J_per_K_mol_atoms": null}, "ground_state": {"method": "r²SCAN+U", "program": "our DFT code", "energy_above_hull_meV_per_atom": 19, "magnetic_order": "antiferromagnetic"}, "notes_on_the_results": {"notes": ["There are imaginary modes at 3 of the 4 wavevectors that were calculated. The lowest calculated mode is 108i cm⁻¹ at the zone-boundary point q = (0, 0, 1). It has 96% of its kinetic energy on O. O moves furthest. So the crystal would distort at 0 K, unless zero-point motion prevents it. Heat can make such a structure stable, which harmonic phonons can't show.", "The sums over the modes don't count as values, since they need every mode to be real. With every imaginary mode, which is 1.2% of all, taken as a real one of the same size, the sums over the zone give a mean frequency of 267 cm⁻¹, a zero-point energy of 49.7 meV per atom, and at 298 K an entropy of 27.7 and a heat capacity of 21.0 J/(K·mol of atoms). The lowest gap in the spectrum runs from 420 to 665 cm⁻¹.", "The forces are those of its calculated antiferromagnetic order at 0 K."]}, "run_times": {"this_property": ["Our DFT code, r²SCAN+U single point, 42 runs (spin-polarised): from 36 s (36 atoms, 108 k-points) to 3.3 min (72 atoms, 54 k-points) on 16 vCPUs (AMD EPYC), summing to 87 min.", "Our DFT code, PBEsol+U single point (36 atoms, 16 k-points, spin-polarised): 24 s on 4 vCPUs (AMD EPYC).", "Our DFT code, PBEsol+U single point, 2 runs (36 atoms, spin-polarised): 17 s (72 k-points) and 25 s (128 k-points) on 16 vCPUs (AMD EPYC).", "Our DFT code, PBEsol+U relaxation (36 atoms, 36 k-points, spin-polarised, 6 steps): 20 s on 16 vCPUs (AMD EPYC).", "Our DFT code, PBEsol+U single point with band energies, 2 runs (36 atoms, 72 k-points, spin-polarised): 30 s (bands at 30 k-points) and 39 s (bands at 45 k-points) on 16 vCPUs (AMD EPYC).", "Our DFT code, PBEsol+U DFPT permittivity and Born charges with their ground state (36 atoms, 72 k-points, further k-points of its own for the field's response, spin-polarised): 87 s on 16 vCPUs (AMD EPYC).", "phonopy, phonon spectrum and thermal properties from given force constants (18 atoms): 6 s on 4 vCPUs (AMD EPYC).", "phonopy, phonon density of states from given force constants (18 atoms): 3 s on 4 vCPUs (AMD EPYC).", "phonopy, phonon dispersion from given force constants (18 atoms): 2 s on 4 vCPUs (AMD EPYC).", "Together these used 24 vCPU-hours."]}}